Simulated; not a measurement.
{"formula": "AgSn2SbTe4", "space_group": "P2/m", "property": "optical response and colour of a metal", "method": {"name": "r²SCAN+rVV10", "program": "dft", "known_error": "In our tests on 21 metals, its reflectance near 633 nm missed the measured one by 4 percentage points in the median, but by 19 to 28 in copper, TiN and AuAl₂, and in an earlier test by 38 in VN."}, "notes": ["The spectrum is that of independent particles, without local fields or spin–orbit coupling. The free electrons' damping isn't calculated, but taken as 0.1 eV. The transitions between bands are smeared by 0.1 eV, and their lifetimes, which would smooth peaks and dips, are left out.", "A reflectance is a flat surface's at normal incidence, and the colour is that of its mirror reflection in daylight. They and ε are means over polarisations. The film is free-standing and has that mean ε, and the sunlight is AM1.5G. The sphere is far smaller than the wavelength, and a value for a range is a mean over photon energy. The dip is the lowest clear local minimum from 390 to 750 nm, and its place is only rough.", "The lowest plasmon is taken as the first energy at which ε₁ rises through zero with an ε₂ under 2, or under 5 if that zero is sharp. The strongest peak of energy loss can lie far higher. Over 8 eV ε₁ often grazes zero, so the plasmon can be many eV wide, and another zero could have counted. Its energy hasn't been tested against measurement.", "The remaining notes are on the crystal's structure and ground state.", "r²SCAN+rVV10 puts Cu's and Ag's filled d levels too high, so such a compound's gap is typically 0.6 to 1.1 eV too narrow, and can close."], "structure": {"cell": {"a": 7.521, "b": 4.426, "c": 7.526, "beta": 109.57}, "sites": [["Ag", "1a", 0, 0, 0], ["Sn", "1e", 0.5, 0.5, 0], ["Sn", "1g", 0.5, 0, 0.5], ["Sb", "1f", 0, 0.5, 0.5], ["Te", "2m", 0.2415, 0, 0.7556], ["Te", "2n", 0.2386, 0.5, 0.2412]], "relaxed_in": "r²SCAN+rVV10", "starting_structure": "a calculated one from the Alexandria database"}, "values": {"unscreened_plasma_energy_of_free_electrons_eV": 2.53, "least_unscreened_plasma_energy_over_polarisations_eV": 1.89, "polarisation_of_plasmon_and_onset": "in the direction in which the crystal conducts best", "lowest_plasmon_eV": 15.22, "interband_onset_eV": null, "reflectance_percent": {"450 nm": 66, "550 nm": 61, "633 nm": 67, "650 nm": 68}, "permittivity_at_633_nm": {"ε1": -12, "ε2": 26}, "dip_in_reflectance": {"wavelength_nm": 540, "reflectance_percent": 60}, "interband_ε2": {"0.5 eV": 66, "0.75 eV": 76, "1 eV": 80, "1.25 eV": 64, "1.5 eV": 40, "2 eV": 25, "3 eV": 15, "5 eV": 3.2}, "plasmonic_quality_−ε1/ε2_at_633_nm": 0.44, "colour_CIELAB": {"L*": 83, "a*": 5, "b*": -2, "C*": 5}, "sunlight_absorbed_by_an_opaque_piece_percent": 32, "daylight_through_a_10_nm_film_percent": 18, "width_of_hyperbolic_range_eV": 0.0, "absorption_of_a_small_sphere_in_water_um2_per_um3": {"400 to 700 nm": 11, "700 to 1350 nm": 2.9}, "mean_interband_ε2_from_800_to_2500_nm": 67}, "ground_state": {"method": "r²SCAN+rVV10", "program": "dft", "energy_above_hull_meV_per_atom": 31, "magnetic_order": "none"}, "notes_on_the_results": {"notes": ["The free electrons' plasma energy is 2.53 eV (2.9 along b, 2.7 at 50° from c and 1.9 at 30° from a). The plasmon is given for light polarised in the direction in which the crystal conducts best. That polarisation's ε₁ first rises through zero at 0.27 eV, but with an ε₂ of 85 that is too damped to count as a plasmon. The lowest zero that is sharp, or has little loss, is the plasmon at 15.22 eV.", "Up to 8 eV, the mean ε₂ of the transitions between bands has local peaks of 80 at 1.0 eV and 5.1 at 6.7 eV. For light polarised in the direction in which the crystal conducts best, the ε₂ of the transitions between bands is already over 1 at 0.3 eV, the lowest energy that is looked at, so no onset is given. A clear window, in which it stays under 1 just above the plasmon, is looked for only where the plasmon lies under 5 eV.", "At 633 nm, depending on the polarisation, the reflectance runs from 66 to 68%, a contrast of 3 points by the unrounded values.", "The absorption of a small sphere of it in water has no strong, clear peak between 0.5 and 5 eV, but rises to 166 μm² per μm³ by 5 eV. The sphere's plasmon needs ε₁ near −3.5 and a small ε₂.", "From 5.91 eV to 6.60 eV, ε₁ is negative for one polarisation and positive for another, and that is the widest of several such stretches. But to count as hyperbolic it has to be larger in size than ε₂ in both, and no such range is 0.05 eV wide. Within that stretch it comes nearest at 6.50 eV, where ε is −0.76 + 5.2i at 30° from a and 0.73 + 4.9i at 49° from c."]}, "run_times": {"this_property": ["r²SCAN+rVV10 single point with independent-particle optics (8 atoms, 250 k-points, 130 bands, k·p interpolation between the k-points): 46 s on 16 vCPUs (AMD EPYC)."]}}